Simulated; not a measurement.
{"series": "Core levels after a step on β-Si₃N₄(0001) with 6.0 NH₂ and 6.0 NH per nm²: a surface N displaces CO from M(CO)₆", "what_changes": "the central atom M", "about": "These values are gathered from the members' own records, and the series may have further members that aren't given here. A pair of members is compared in the methods that have both. The methods disagree on it if two put it in opposite orders, each by more than any stated margin, and it's otherwise too close to tell if one is within that margin. Signs are counted likewise. A percentage is null where the mean size is within the margin. Agreement between methods doesn't show that they're right.", "quantities": [{"quantity": "O 1s binding energy from the clean face's vacuum level, in eV", "methods_and_checks": ["Plane-wave PAW DFT in VASP 6.6.1, as the difference of total energies with and without a core hole, corrected on a surface for the hole's periodic images. Each functional takes the same structure, which r²SCAN+rVV10 in our DFT code relaxed, mostly from a learned potential's proposal. Each element's binding energies are tied to one measured line, so the functionals' agreement on their size shows little, and it's their changes between members that test them. The runs have a frozen core, and on our test molecules r²SCAN's 2p shifts of Al, Si, P and S were on average 6 to 7% larger than all-electron PySCF's, by up to 0.6 eV, and some metals' were off by as large a share or more. A small shift whose initial- and final-state parts nearly cancel can be off by a larger one. A member with unlike atoms of an element gives the sort that its note names. Unless the quantity names an element, that atom can be of another element from one member to the next, as the one that binds comes first. Outside metals each face has its own zero, its vacuum level, so a change of binding energy between faces includes that of their potentials, and spectra wouldn't show it as it stands. Members can differ in their site and coverage, and their own records have the known errors."], "members": [{"member": "Cr", "note": "1s of O in C5CrO5, bonded to C; the mean of 1 at 536.81 and 4 at 537.28 in r²SCAN; its own record has a doubt; its sort is unchecked against measurements. At least one line's energy was slow to settle, probably as electrons drifted into a level that the hole pulls down, so every functional's value may include some or all of that transfer.", "r²SCAN": 537.19, "HSE06": 537.21, "PBEsol": 537.16}, {"member": "Mo", "note": "", "r²SCAN": 537.17, "HSE06": 537.18, "PBEsol": 537.17}], "agreement": {"margin": 0.1, "all methods": {"on_each_member's_sign": {"agree": 2, "disagree": 0}, "on_each_pair's_order": {"agree": 0, "disagree": 0, "too_close_to_tell": 1}}, "HSE06 against r²SCAN": {"on_each_member's_sign": {"agree": 2, "disagree": 0}, "on_each_pair's_order": {"agree": 0, "disagree": 0, "too_close_to_tell": 1}, "mean_difference": 0.015, "mean_absolute_difference_as_percent_of_the_mean_size": 0.0, "mean_absolute_difference_in_changes_between_members_as_percent_of_their_mean_size": null}, "PBEsol against r²SCAN": {"on_each_member's_sign": {"agree": 2, "disagree": 0}, "on_each_pair's_order": {"agree": 0, "disagree": 0, "too_close_to_tell": 1}, "mean_difference": -0.015, "mean_absolute_difference_as_percent_of_the_mean_size": 0.0, "mean_absolute_difference_in_changes_between_members_as_percent_of_their_mean_size": null}}}, {"quantity": "C 1s binding energy from the clean face's vacuum level, in eV", "methods_and_checks": ["Plane-wave PAW DFT in VASP 6.6.1, as the difference of total energies with and without a core hole, corrected on a surface for the hole's periodic images. Each functional takes the same structure, which r²SCAN+rVV10 in our DFT code relaxed, mostly from a learned potential's proposal. Each element's binding energies are tied to one measured line, so the functionals' agreement on their size shows little, and it's their changes between members that test them. The runs have a frozen core, and on our test molecules r²SCAN's 2p shifts of Al, Si, P and S were on average 6 to 7% larger than all-electron PySCF's, by up to 0.6 eV, and some metals' were off by as large a share or more. A small shift whose initial- and final-state parts nearly cancel can be off by a larger one. A member with unlike atoms of an element gives the sort that its note names. Unless the quantity names an element, that atom can be of another element from one member to the next, as the one that binds comes first. Outside metals each face has its own zero, its vacuum level, so a change of binding energy between faces includes that of their potentials, and spectra wouldn't show it as it stands. Members can differ in their site and coverage, and their own records have the known errors."], "members": [{"member": "Cr", "note": "1s of C in C5CrO5, bonded to O and Cr; its own record has a doubt; its sort is unchecked against measurements. Its energy was slow to settle, probably as electrons drifted into a level that the hole pulls down, so every functional's value may include some or all of that transfer.", "r²SCAN": 290.85, "HSE06": 291.25, "PBEsol": 290.84}, {"member": "Mo", "note": "", "r²SCAN": 290.75, "HSE06": 291.12, "PBEsol": 290.74}], "agreement": {"margin": 0.1, "all methods": {"on_each_member's_sign": {"agree": 2, "disagree": 0}, "on_each_pair's_order": {"agree": 0, "disagree": 0, "too_close_to_tell": 1}}, "HSE06 against r²SCAN": {"on_each_member's_sign": {"agree": 2, "disagree": 0}, "on_each_pair's_order": {"agree": 0, "disagree": 0, "too_close_to_tell": 1}, "mean_difference": 0.385, "mean_absolute_difference_as_percent_of_the_mean_size": 0.1, "mean_absolute_difference_in_changes_between_members_as_percent_of_their_mean_size": 30.0}, "PBEsol against r²SCAN": {"on_each_member's_sign": {"agree": 2, "disagree": 0}, "on_each_pair's_order": {"agree": 0, "disagree": 0, "too_close_to_tell": 1}, "mean_difference": -0.01, "mean_absolute_difference_as_percent_of_the_mean_size": 0.0, "mean_absolute_difference_in_changes_between_members_as_percent_of_their_mean_size": 0.0}}}, {"quantity": "shift from the substrate's own line, of a surface atom that the species has changed, in eV", "methods_and_checks": ["Plane-wave PAW DFT in VASP 6.6.1, as the difference of total energies with and without a core hole, corrected on a surface for the hole's periodic images. Each functional takes the same structure, which r²SCAN+rVV10 in our DFT code relaxed, mostly from a learned potential's proposal. Each element's binding energies are tied to one measured line, so the functionals' agreement on their size shows little, and it's their changes between members that test them. The runs have a frozen core, and on our test molecules r²SCAN's 2p shifts of Al, Si, P and S were on average 6 to 7% larger than all-electron PySCF's, by up to 0.6 eV, and some metals' were off by as large a share or more. A small shift whose initial- and final-state parts nearly cancel can be off by a larger one. A member with unlike atoms of an element gives the sort that its note names. Unless the quantity names an element, that atom can be of another element from one member to the next, as the one that binds comes first. Outside metals each face has its own zero, its vacuum level, so a change of binding energy between faces includes that of their potentials, and spectra wouldn't show it as it stands. Members can differ in their site and coverage, and their own records have the known errors."], "members": [{"member": "Cr", "note": "1s of surface N bonded to 2 H and Si, and to Cr of the species; its sort is unchecked against measurements", "r²SCAN": 1.96, "HSE06": 1.95, "PBEsol": 1.85}, {"member": "Mo", "note": "1s of surface N bonded to 2 H and Si, and to Mo of the species; its sort is unchecked against measurements", "r²SCAN": 1.94, "HSE06": 1.95, "PBEsol": 1.82}], "agreement": {"margin": 0.1, "all methods": {"on_each_member's_sign": {"agree": 2, "disagree": 0}, "on_each_pair's_order": {"agree": 0, "disagree": 0, "too_close_to_tell": 1}}, "HSE06 against r²SCAN": {"on_each_member's_sign": {"agree": 2, "disagree": 0}, "on_each_pair's_order": {"agree": 0, "disagree": 0, "too_close_to_tell": 1}, "mean_difference": 0.0, "mean_absolute_difference_as_percent_of_the_mean_size": 0.5, "mean_absolute_difference_in_changes_between_members_as_percent_of_their_mean_size": null}, "PBEsol against r²SCAN": {"on_each_member's_sign": {"agree": 2, "disagree": 0}, "on_each_pair's_order": {"agree": 0, "disagree": 0, "too_close_to_tell": 1}, "mean_difference": -0.115, "mean_absolute_difference_as_percent_of_the_mean_size": 5.9, "mean_absolute_difference_in_changes_between_members_as_percent_of_their_mean_size": null}}}]}